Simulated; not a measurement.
{"formula": "RbLuS2", "space_group": "R-3m", "property": "band gap under pressure", "method": {"name": "r²SCAN+rVV10, from cells of slightly less and more volume with the shape and atoms relaxed, at 0 K", "program": "dft", "known_error": "In our tests of r²SCAN on nine mostly stiff crystals without moments, the gap's dE/d ln V was on average 1.0 eV from the measured one and its dE/dP 7 meV per GPa, though a soft crystal's error per GPa can be many times that."}, "notes": ["The remaining notes are on the crystal's structure and ground state.", "The gap in r²SCAN+rVV10 is typically 20 to 30% too narrow, by our tests."], "caution": "Some of these results are doubtful; see the notes after them.", "structure": {"cell": {"a": 3.951, "c": 22.792}, "sites": [["Rb", "3a", 0, 0, 0], ["Lu", "3b", 0, 0, 0.5], ["S", "6c", 0, 0, 0.2302]], "relaxed_in": "r²SCAN+rVV10", "starting_structure": "a measured one from the Crystallography Open Database"}, "values": {"gap_slope_with_pressure_meV_per_GPa": -54.7, "gap_slope_with_log_volume_eV": 2.81, "least_direct_gap_slope_with_log_volume_eV": null, "hydrostatic_bulk_modulus_GPa": 51.4}, "ground_state": {"method": "r²SCAN+rVV10", "program": "dft", "energy_above_hull_meV_per_atom": 0, "band_gap_eV": 2.57, "magnetic_order": "none"}, "notes_on_the_results": {"notes": ["With 2% less and more volume (steps of 0.02 in ln V), and the shape and atoms relaxed, the pressure changes by +1.07 and −0.98 GPa, which is a bulk modulus of 51.4 GPa. Each 1% of volume changes a by 0.33% and c by 0.33%.", "The r²SCAN+rVV10 gap changes by −58 meV when squeezed and by +55 meV when stretched, so dE/d ln V is 2.81 eV and dE/dP is −54.7 meV per GPa.", "The least direct gap changes by −50 meV when squeezed and by +23 meV when stretched. Those make no single slope. The squeezed side alone gives a dE/d ln V of 2.51 eV and the stretched side 1.16, and neither counts as a result."]}, "run_times": {"this_property": ["r²SCAN+rVV10 relaxation in a fixed cell, 5 runs (4 atoms, 400 k-points): from 8 s (1 step) to 16 s (3 steps) on 4 vCPUs (AMD EPYC), summing to 60 s.", "r²SCAN+rVV10 single point with band energies, 3 runs (4 atoms, 100 k-points, bands at 47 k-points): 7 s each on 4 vCPUs (AMD EPYC), summing to 21 s.", "Together these used 5.4 vCPU-minutes."]}}